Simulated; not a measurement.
{"material": "amorphous Hf₀.₆P₀.₄O₁.₆N₀.₄ on 4H-SiC", "family": "amorphous insulators on GaN and silicon carbide", "design": {"channel": "4H-SiC", "host": "Hf", "guest": "P", "share": 0.4, "nitrogen": 0.2}, "what": "one cell of amorphous Hf₀.₆P₀.₄O₁.₆N₀.₄", "formula": "Hf21N14O56P14", "method": "Quenched from the melt with the learned potential PET-MAD, which also gave the vibrations, and relaxed with its cell in r²SCAN (our DFT code). The gap with vibrations is from one snapshot, so its difference from the gap at rest is noisy. A gap is at Γ. It passes over one filled level for every 20 anions, and up to as many empty ones that are spread over fewer than ten atoms. The optical permittivity is from r²SCAN in VASP.", "check_against_measurements": {"summary": "Barriers for holes were compared with 18 photoemission values from three groups, mostly of simple oxides on GaN. A change of insulator within one group's values was 0.63 eV off, against 1.03 eV for predicting no change, but among the metal oxides alone it was hardly better than predicting no change. Barriers for electrons failed the same check (1.6 eV off, no better than no change), and oxynitrides, the interface's own dipole and the other properties are unchecked.", "properties": {"barrier for holes": {"bar": "missed, with an error in a change of 0.63 eV, where 0.5 was allowed and predicting no change gives 1.03", "least_change_taken_as_resolved": "0.65 eV"}}, "failed": {"barrier for electrons": "an error in a change of 1.63 eV, against a bar of 0.50 and 1.60 for predicting no change"}}, "known_limit": "Against 12 measured cases on GaN and SiC, ten of this method's conduction edges were within about 0.8 eV, as often high as low. MgO's was about 3 eV too low, and that of an oxide of Al and Ti 1.5 eV too high. So a change in the barrier for electrons between insulators was no better than predicting none.", "caveats": ["By our own rule, a cell is partly crystallised if its cations' strongest Bragg peak is over half a perfect crystal's. Glassy ones have 0.15 to 0.4 of it, and some lie between.", "The hybrid's gaps of these glasses can miss those of real films by about 2 eV either way. Silica's is 9.9 eV against a measured 8.9 (Afanas'ev and Stesmans, 2000), and MgO's barriers on GaN are 2.3 eV for holes and 0.1 for electrons, against a measured 1.2 and 2.8 (Supardan and colleagues, 2019)."], "quench_ps": 13.8, "partly_crystallised": false, "density_g_cm3": 5.769, "optical_permittivity_zz": 3.367, "gap_ev": {"r2scan": 3.822, "hse06": 4.799, "dielectric_dependent_pbe0": 5.978, "dielectric_dependent_pbe0_with_vibrations": 5.914}, "cations": {"Hf": {"anions_around": 5.952, "median_bond_angstrom": 2.118}, "P": {"anions_around": 4.0, "median_bond_angstrom": 1.554}}, "largest_force_left_ev_angstrom": 0.041, "structure_from_learned_potential": {"lattice_angstrom": [[11.474, 0.0, 0.0], [0.0, 11.474, 0.0], [0.0, 0.0, 11.474]], "sites_fractional": [["O", 0.4812, 0.934, 0.3473], ["Hf", 0.5663, 0.0927, 0.3907], ["Hf", 0.931, 0.7586, 0.3187], ["O", 0.9149, 0.9677, 0.2909], ["Hf", 0.2296, 0.1279, 0.3963], ["O", 0.9186, 0.3306, 0.2323], ["N", 0.4118, 0.4624, 0.9421], ["Hf", 0.9474, 0.3472, 0.6252], ["O", 0.178, 0.0685, 0.8959], ["O", 0.9887, 0.1383, 0.126], ["Hf", 0.1708, 0.8911, 0.5397], ["O", 0.7676, 0.7365, 0.3865], ["O", 0.4937, 0.322, 0.7855], ["Hf", 0.8202, 0.8498, 0.783], ["O", 0.0757, 0.3375, 0.0994], ["O", 0.9117, 0.59, 0.2786], ["O", 0.5273, 0.2684, 0.9891], ["O", 0.8663, 0.4974, 0.0547], ["O", 0.9, 0.0156, 0.7824], ["Hf", 0.641, 0.1447, 0.0559], ["N", 0.6426, 0.4415, 0.8964], ["O", 0.9545, 0.6338, 0.4889], ["Hf", 0.4605, 0.9436, 0.1608], ["O", 0.3167, 0.0167, 0.0645], ["O", 0.8752, 0.8612, 0.9486], ["N", 0.8929, 0.6344, 0.8433], ["O", 0.1191, 0.7634, 0.2655], ["P", 0.2275, 0.8348, 0.3244], ["O", 0.3994, 0.1557, 0.3836], ["O", 0.8039, 0.9805, 0.5949], ["O", 0.8742, 0.765, 0.64], ["P", 0.6545, 0.9723, 0.6258], ["P", 0.9718, 0.5184, 0.8086], ["P", 0.9816, 0.7382, 0.568], ["N", 0.2365, 0.8499, 0.9351], ["O", 0.093, 0.7463, 0.6363], ["O", 0.4477, 0.4692, 0.3141], ["O", 0.0227, 0.0354, 0.6122], ["P", 0.3843, 0.329, 0.7059], ["O", 0.2345, 0.9023, 0.7164], ["Hf", 0.4246, 0.3309, 0.419], ["O", 0.4781, 0.7644, 0.0321], ["O", 0.1201, 0.4616, 0.3016], ["N", 0.7691, 0.0372, 0.1452], ["N", 0.6916, 0.6961, 0.0375], ["O", 0.8617, 0.187, 0.6366], ["P", 0.2128, 0.9799, 0.9891], ["Hf", 0.8644, 0.682, 0.0204], ["O", 0.7877, 0.1503, 0.343], ["O", 0.5303, 0.6562, 0.3849], ["P", 0.1295, 0.3535, 0.379], ["Hf", 0.5705, 0.8521, 0.8863], ["N", 0.1015, 0.2311, 0.3017], ["O", 0.2609, 0.6143, 0.0348], ["P", 0.022, 0.2501, 0.1863], ["P", 0.5143, 0.3805, 0.9151], ["O", 0.3023, 0.4286, 0.732], ["Hf", 0.7827, 0.3582, 0.97], ["O", 0.6803, 0.7308, 0.8092], ["O", 0.7179, 0.5567, 0.6142], ["P", 0.8983, 0.0616, 0.6566], ["P", 0.5791, 0.7125, 0.107], ["O", 0.039, 0.647, 0.0778], ["N", 0.6743, 0.4974, 0.3237], ["O", 0.5917, 0.27, 0.3753], ["P", 0.2913, 0.8214, 0.8079], ["Hf", 0.1716, 0.1221, 0.719], ["O", 0.7085, 0.2978, 0.1385], ["N", 0.2526, 0.3216, 0.4283], ["Hf", 0.7289, 0.5597, 0.7843], ["O", 0.6293, 0.8513, 0.5652], ["O", 0.5632, 0.9788, 0.0083], ["Hf", 0.2691, 0.5348, 0.8804], ["Hf", 0.7861, 0.559, 0.4569], ["O", 0.5855, 0.8082, 0.2047], ["Hf", 0.6052, 0.8143, 0.3953], ["Hf", 0.1837, 0.747, 0.0889], ["Hf", 0.9224, 0.9675, 0.0908], ["O", 0.8261, 0.3905, 0.4708], ["O", 0.2291, 0.0685, 0.5594], ["N", 0.187, 0.9658, 0.3483], ["O", 0.5361, 0.0933, 0.1997], ["Hf", 0.0055, 0.4962, 0.1654], ["O", 0.3212, 0.2122, 0.7194], ["N", 0.8711, 0.4153, 0.8098], ["P", 0.7964, 0.0316, 0.2808], ["N", 0.6625, 0.9498, 0.7639], ["N", 0.5907, 0.0718, 0.5626], ["O", 0.422, 0.8539, 0.8029], ["O", 0.3093, 0.824, 0.2106], ["Hf", 0.7462, 0.327, 0.3091], ["O", 0.7624, 0.1918, 0.9417], ["O", 0.109, 0.9424, 0.0702], ["O", 0.0851, 0.5039, 0.8804], ["O", 0.0442, 0.3605, 0.4814], ["O", 0.532, 0.5996, 0.1717], ["O", 0.0738, 0.2548, 0.7036], ["O", 0.0076, 0.511, 0.6774], ["P", 0.5509, 0.5522, 0.302], ["O", 0.7034, 0.9632, 0.3525], ["O", 0.8992, 0.8039, 0.1541], ["O", 0.0007, 0.8374, 0.4729], ["O", 0.4438, 0.3455, 0.5875], ["O", 0.2802, 0.6904, 0.7898], ["N", 0.2644, 0.7818, 0.4446]]}, "structure_after_r2scan": {"lattice_angstrom": [[11.641, -0.052, -0.181], [-0.052, 11.423, 0.156], [-0.181, 0.156, 11.422]], "sites_fractional": [["O", 0.484, 0.9249, 0.3479], ["Hf", 0.5598, 0.0871, 0.3898], ["Hf", 0.9372, 0.7647, 0.3191], ["O", 0.9119, 0.9617, 0.2938], ["Hf", 0.2278, 0.1248, 0.3886], ["O", 0.9136, 0.3309, 0.2282], ["N", 0.4155, 0.4695, 0.9399], ["Hf", 0.9518, 0.3514, 0.6234], ["O", 0.1802, 0.0657, 0.8858], ["O", 0.9844, 0.1393, 0.1247], ["Hf", 0.1887, 0.8818, 0.5378], ["O", 0.7754, 0.7407, 0.3847], ["O", 0.4811, 0.3212, 0.7877], ["Hf", 0.8194, 0.8495, 0.7753], ["O", 0.0661, 0.3426, 0.0981], ["O", 0.9111, 0.5931, 0.2794], ["O", 0.5263, 0.2733, 0.9909], ["O", 0.8527, 0.5041, 0.0579], ["O", 0.8924, 0.0239, 0.8003], ["Hf", 0.6352, 0.1423, 0.0558], ["N", 0.6398, 0.443, 0.8874], ["O", 0.9635, 0.6428, 0.486], ["Hf", 0.4582, 0.9374, 0.1593], ["O", 0.3126, 0.0115, 0.0613], ["O", 0.8619, 0.8619, 0.9463], ["N", 0.8923, 0.6378, 0.8439], ["O", 0.1191, 0.763, 0.2626], ["P", 0.2326, 0.8273, 0.3205], ["O", 0.3984, 0.1505, 0.3918], ["O", 0.8026, 0.9862, 0.6101], ["O", 0.8885, 0.7725, 0.6371], ["P", 0.6516, 0.9731, 0.6312], ["P", 0.9674, 0.5213, 0.8122], ["P", 0.9924, 0.7438, 0.5685], ["N", 0.2355, 0.8448, 0.9314], ["O", 0.1036, 0.745, 0.6387], ["O", 0.4562, 0.4648, 0.315], ["O", 0.0138, 0.046, 0.6317], ["P", 0.375, 0.3346, 0.7025], ["O", 0.2546, 0.8973, 0.7116], ["Hf", 0.4277, 0.3262, 0.4213], ["O", 0.4695, 0.7708, 0.0443], ["O", 0.1136, 0.4631, 0.3026], ["N", 0.7678, 0.0366, 0.1459], ["N", 0.6768, 0.7138, 0.0275], ["O", 0.8567, 0.1973, 0.6482], ["P", 0.2102, 0.975, 0.9825], ["Hf", 0.8548, 0.6852, 0.0182], ["O", 0.8023, 0.1489, 0.3429], ["O", 0.5419, 0.6503, 0.3872], ["P", 0.1312, 0.3519, 0.3785], ["Hf", 0.5831, 0.8431, 0.8971], ["N", 0.0948, 0.231, 0.3026], ["O", 0.2485, 0.6046, 0.0398], ["P", 0.015, 0.252, 0.1852], ["P", 0.5127, 0.3845, 0.9119], ["O", 0.2918, 0.4282, 0.7347], ["Hf", 0.7763, 0.3593, 0.9703], ["O", 0.6881, 0.7262, 0.8017], ["O", 0.7287, 0.5592, 0.6025], ["P", 0.893, 0.0721, 0.6744], ["P", 0.5753, 0.717, 0.1114], ["O", 0.0291, 0.6514, 0.0738], ["N", 0.6809, 0.4938, 0.3227], ["O", 0.5938, 0.2643, 0.3758], ["P", 0.3013, 0.8156, 0.8114], ["Hf", 0.1651, 0.1257, 0.7124], ["O", 0.7055, 0.2949, 0.1413], ["N", 0.2585, 0.3203, 0.4145], ["Hf", 0.7315, 0.5574, 0.7735], ["O", 0.637, 0.8517, 0.5684], ["O", 0.5623, 0.9777, 0.0092], ["Hf", 0.2668, 0.531, 0.8837], ["Hf", 0.799, 0.5588, 0.4478], ["O", 0.5913, 0.8075, 0.2104], ["Hf", 0.6147, 0.8107, 0.3993], ["Hf", 0.1798, 0.7421, 0.0856], ["Hf", 0.9151, 0.9696, 0.0844], ["O", 0.8396, 0.39, 0.4675], ["O", 0.2106, 0.0668, 0.5515], ["N", 0.2023, 0.9613, 0.3409], ["O", 0.5312, 0.0905, 0.1979], ["Hf", 0.9988, 0.4994, 0.1652], ["O", 0.3162, 0.2146, 0.7003], ["N", 0.8675, 0.4183, 0.8156], ["P", 0.7978, 0.0305, 0.2826], ["N", 0.661, 0.9462, 0.7691], ["N", 0.5873, 0.0717, 0.564], ["O", 0.4308, 0.8413, 0.8171], ["O", 0.3089, 0.814, 0.2075], ["Hf", 0.7462, 0.3206, 0.3099], ["O", 0.7534, 0.1933, 0.9433], ["O", 0.1036, 0.9392, 0.057], ["O", 0.0813, 0.5046, 0.8821], ["O", 0.0586, 0.3547, 0.4881], ["O", 0.5392, 0.598, 0.1724], ["O", 0.0746, 0.2621, 0.7121], ["O", 0.998, 0.5162, 0.6791], ["P", 0.5584, 0.5481, 0.3044], ["O", 0.7027, 0.967, 0.3547], ["O", 0.8968, 0.805, 0.1513], ["O", 0.0151, 0.8452, 0.4733], ["O", 0.4353, 0.3652, 0.5874], ["O", 0.2856, 0.6848, 0.793], ["N", 0.2698, 0.7699, 0.4418]]}, "run_times": ["r²SCAN and HSE06 on the channel's crystal in our DFT code (8 atoms): 8 s on 16 vCPUs (Intel Xeon).", "melt, quench and vibrations of the glass with PET-MAD, 6 runs (105 atoms): 965 to 1,811 s each on 4 vCPUs (AMD EPYC, Intel Xeon).", "r²SCAN relaxation of the glass in our DFT code, 6 runs (105 atoms): 130 to 598 s each on 16 vCPUs (AMD EPYC, Intel Xeon).", "levels of the glass in our DFT code, once with HSE06 and twice with dielectric-dependent PBE0, 6 runs (105 atoms): 402 to 1,200 s each on 16 vCPUs (AMD EPYC, Intel Xeon).", "melt and quench of the insulator on the channel with PET-MAD, 10 runs (284 atoms): 793 to 1,548 s each on 16 vCPUs (AMD EPYC, Intel Xeon).", "r²SCAN relaxation of the stack in our DFT code, 10 runs (380 atoms): 249 to 449 s each on 16 vCPUs (AMD EPYC, Intel Xeon)."]}